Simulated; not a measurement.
{"film": "amorphous In–Zn oxide (In:Zn = 1:5)", "defect": "an oxygen vacancy", "method": "Plane-wave PAW DFT in VASP 6.6.1, with the potentials In_d, Ga_d_GW, Zn, O and H, at 450 eV, in a periodic amorphous cell of about 72 metal atoms, made self-consistent at the one k-point (¼, ¼, ¼). Each run begins with a rough one in PBEsol, which in a charged cell gives a BRMIX warning, as it starts from neutral atoms. Every run is a single point at a structure that r²SCAN relaxed in our DFT code, in a cell that a learned potential had quenched. A defect's structure is a minimum from a search about one site. It needn't be the lowest there, nor its charge the stable one. The cell has one defect for about 100 O, and a uniform background cancels any charge. Its O are matched to the perfect film's by the least movement, which also names any vacant site, and a distance from the defect is from the nearest of that site and its H. r²SCAN and LAK are meta-GGAs, and HSE06 is a screened hybrid. A quadrupole coupling, as NMR sees it, is C_Q = eQV_zz/h, where V_zz is the largest principal value in size of the electric field gradient at the nucleus, with the atoms at rest and no spin. η is that tensor's asymmetry, from 0 to 1, and near 1 the sign of C_Q means little. Q is 2.85783 for ²H, −25.58 for ¹⁷O, 772 for ¹¹⁵In, 107 for ⁷¹Ga and 122 for ⁶⁷Zn, in mb (Pyykkö, Mol. Phys. 116, 1328, 2018), the last good to 8%. The cores are frozen, so their polarisation is left out. The atoms described are any H, any hydroxyl's O, the nearest metal to any H on metal and, where electrons are trapped, the nearby metal or pair of metals whose spheres gain most s electrons in r²SCAN. Beside an H, those must also match the metals that hold the electrons in our DFT code. If that leaves no O or no metal, the most changed one is added, which is that within 4 Å whose 1s level the defect moves most, up or down. In, Ga and Zn count as bonded to O within 2.65, 2.35 and 2.5 Å, and to H within 2.45, 2.2 and 2.25, and H to O within 1.3.", "film's_making": "The film is modelled by 6 cubic, periodic and stoichiometric cells of 150 atoms, with no surface and no hydrogen of their own. A learned potential cooled each from a melt, at 30 K/ps from 1,900 to 700 K, at no pressure. Most compositions were cooled more slowly, but those like this one then tend to crystallise. 2 more of this film's cells were dropped for beginning to crystallise. r²SCAN relaxed the cells to zero pressure, though a cube keeps a shear stress of about 1 GPa, and aged them: it put a vacancy (neutral, and +2) or a proton at each O, or a hydride beside each metal atom, relaxed, undid that and relaxed again, and kept any form that was over 0.04 eV lower with no O–O or metal–metal bond. A wider search can still find lower ones. A sputtered or ALD film isn't made so, and its structure may differ.", "known_errors": "Against PySCF's r²SCAN with all electrons in 11 small molecules, the gradients at In, Ga and Zn were on average 10 to 12% too small with the usual potentials, and 2 to 4% with semicore ones, which free the next s and p shells. With either they were about 4% too small at O, and 3% too large at H. In four cells of amorphous InGaZnO₄, semicore potentials raised In's by 10%, Ga's by 9% and Zn's by 4%. No value here is corrected for that. In five defects' cells with the usual potentials, a cutoff of 600 eV or four k-points moved an element's in r²SCAN by under 1% on average. No larger cell was tried, and no second code has repeated a film.", "lab_check": "Against seven measured couplings of Zn, Ga and O in crystalline oxides and hydroxides, r²SCAN's median miss was 20%, which misses our bar of 15%, LAK's 20% and HSE06's 18%. r²SCAN's were 20 to 26% too small at three Ga, 43% at the one Zn, and up to 17% too large at three O. With semicore potentials, which we tried afterwards, its median miss was 18%. We found none at In or H, or in a film.", "series": "Quadrupole couplings: oxygen vacancies in amorphous In–Zn oxide (In:Zn = 1:5)", "cell": {"name": "cell 4, site 115", "atoms_with_no_defect": "In12 Zn60 O78", "side_Å": 12.29, "film's_density_g/cm³": 5.92}, "charge": "0", "metals_about_the_vacant_site_in_the_perfect_film": "Zn4", "atoms_within_4_Å_of_the_defect_or_described_below,_by_their_numbers_in_this_cell,_xyz_in_Å": "the vacant site: 0.00 0.00 0.00; Zn 44: 0.48 -0.57 -1.41; Zn 53: -0.46 1.63 -0.36; Zn 71: 1.42 0.36 0.97; Zn 68: -1.33 -1.20 0.98; O 138: 0.61 -1.31 1.68; O 101: 0.90 -2.51 -1.10; O 119: -1.71 0.09 2.43; O 114: -2.45 -1.68 -0.62; O 131: 2.24 0.16 -2.23; O 104: -2.19 2.29 0.28; O 134: -0.44 2.22 -2.28; O 72: -0.76 -1.16 -2.99; O 135: 3.15 1.00 0.56; O 136: 0.40 3.27 0.69; O 97: 1.34 1.16 2.90; Zn 55: 1.37 1.86 -2.51; In 0: -0.03 -0.36 3.57; Zn 35: -0.13 -3.71 0.00; In 5: -2.77 -0.63 -2.45; Zn 56: -2.84 1.69 2.02; Zn 49: 0.42 2.84 2.63; Zn 50: 3.87 0.13 -0.97", "about_this_form": ["In r²SCAN this form's highest filled level lies 0.3 to 0.7 eV under the conduction edge. ", "Zn 55 gains under 0.2 e of Bader charge in our DFT code's r²SCAN, or a tenth of the two trapped electrons, so it isn't counted as sharing them."], "nuclei": [{"nucleus": "¹⁷O of atom 135", "is": "the most changed O within 4 Å", "neighbours_(and_how_many_O_each_metal_has)": "Zn at 1.88 Å (3 O), Zn at 1.90 Å (4 O), Zn at 1.92 Å (4 O)", "from_the_defect_Å": 3.35, "in_the_perfect_film": "Zn at 1.93 Å (4 O), Zn at 1.96 Å (4 O), Zn at 1.99 Å (4 O), Zn at 2.28 Å (4 O)", "moved_from_there_Å": 0.8, "in_the_perfect_film_in_r²SCAN": {"C_Q_MHz": 0.92, "η": 0.75}, "C_Q_MHz": {"r²SCAN": 4.17, "LAK": 3.85, "HSE06": 4.41}, "η": {"r²SCAN": 0.22, "LAK": 0.22, "HSE06": 0.23}}, {"nucleus": "⁶⁷Zn of atom 55", "is": "a metal that gains s electrons but holds little of the trapped ones", "neighbours": "O at 1.86, 1.92 and 1.93 Å; nearest metal Zn at 2.81 Å", "from_the_defect_Å": 3.41, "in_the_perfect_film": "O at 1.93, 1.96, 1.97 and 2.28 Å; nearest metal Zn at 2.84 Å", "moved_from_there_Å": 0.65, "s_electrons_gained_in_r²SCAN": 0.06, "in_the_perfect_film_in_r²SCAN": {"C_Q_MHz": 25.0, "η": 0.28}, "C_Q_MHz": {"r²SCAN": 54.6, "LAK": 55.7, "HSE06": 55.3}, "η": {"r²SCAN": 0.22, "LAK": 0.22, "HSE06": 0.25}}, {"nucleus": "⁶⁷Zn of atom 44", "is": "a metal with a share of the trapped electrons", "neighbours": "O at 2.01, 2.07 and 2.09 Å; nearest metal Zn at 2.61 Å", "from_the_defect_Å": 1.6, "in_the_perfect_film": "O at 1.95, 1.96, 1.98 and 2.03 Å; nearest metal Zn at 2.76 Å", "moved_from_there_Å": 0.35, "s_electrons_gained_in_r²SCAN": 0.06, "in_the_perfect_film_in_r²SCAN": {"C_Q_MHz": 14.1, "η": 0.33}, "C_Q_MHz": {"r²SCAN": -11.5, "LAK": -12.5, "HSE06": -12.7}, "η": {"r²SCAN": 0.15, "LAK": 0.17, "HSE06": 0.21}}], "other_atoms_within_4_Å": {"columns": "the atom (and its neighbours), its distance from the defect in Å, C_Q in MHz in the perfect film in r²SCAN, the same here in r²SCAN, LAK and HSE06, and η here in r²SCAN", "rows": ["Zn 53 (3 O, was 4 O) 1.73 16.8 -16.1 -16.9 -17.3 0.90", "Zn 71 (3 O, was 4 O) 1.76 23.6 -28.9 -28.9 -30.1 0.69", "Zn 68 (4 O) 2.04 46.8 19.3 19.8 19.7 0.78", "O 138 (InZn3) 2.22 2.78 1.82 1.69 1.72 0.50", "O 101 (Zn4) 2.89 2.69 2.04 1.96 2.10 0.46", "O 119 (InZn3) 2.97 3.15 2.86 2.78 2.98 0.09", "O 114 (In2Zn2) 3.04 2.32 2.51 2.42 2.63 0.55", "O 131 (Zn4) 3.16 -1.51 1.64 1.49 1.74 0.38", "O 104 (Zn4) 3.18 -2.07 -1.79 -1.71 -1.89 0.85", "O 134 (Zn3) 3.21 4.28 4.62 4.28 4.80 0.47", "O 72 (In2Zn2) 3.29 2.73 2.89 2.72 3.00 0.26", "O 136 (Zn4) 3.36 -1.64 -1.48 -1.44 -1.54 0.39", "O 97 (In2Zn2) 3.40 1.20 1.91 1.80 2.08 0.57", "In 0 (5 O) 3.59 -153 -153 -152 -162 0.40", "Zn 35 (3 O) 3.72 52.4 51.2 52.1 52.0 0.43", "In 5 (5 O) 3.75 263 238 235 252 0.61", "Zn 56 (5 O) 3.87 6.2 11.6 12.0 12.2 0.62", "Zn 49 (4 O) 3.89 16.1 16.1 16.4 16.3 0.43", "Zn 50 (4 O) 3.99 -20.1 -22.1 -22.4 -23.4 0.22"]}, "run_times": ["r²SCAN ground state, with core levels and field gradients, in VASP, 2 runs (149 to 150 atoms): 320 to 481 s each on 16 vCPUs (AMD EPYC).", "LAK ground state, with core levels and field gradients, in VASP (149 atoms): 472 s on 16 vCPUs (AMD EPYC).", "HSE06 ground state, with core levels and field gradients, in VASP (149 atoms): 4,811 s on 16 vCPUs (AMD EPYC)."]}